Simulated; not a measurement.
{"material": "amorphous Y₀.₇Al₀.₃O₁.₂₉N₀.₁₄ on 4H-SiC", "family": "amorphous insulators on GaN and silicon carbide", "design": {"channel": "4H-SiC", "host": "Y", "guest": "Al", "share": 0.3, "nitrogen": 0.1}, "what": "one periodic stack of amorphous Y₀.₇Al₀.₃O₁.₂₉N₀.₁₄ and 4H-SiC(0001), with two interfaces", "formula": "Al12Y29C120H24N7O63Si120", "method": "Quenched from the melt with the learned potential PET-MAD, and partly relaxed in r²SCAN with the channel's inner planes held. The barriers use this stack's line-up, HSE06 edges for the channel, and dielectric-dependent PBE0 edges for the vibrating glass. The channel is two mirrored halves, whose backs are capped with hydrogen and face each other across a gap.", "check_against_measurements": {"summary": "Barriers for holes were compared with 18 photoemission values from three groups, mostly of simple oxides on GaN. A change of insulator within one group's values was 0.63 eV off, against 1.03 eV for predicting no change, but among the metal oxides alone it was hardly better than predicting no change. Barriers for electrons failed the same check (1.6 eV off, no better than no change), and oxynitrides, the interface's own dipole and the other properties are unchecked.", "properties": {"barrier for holes": {"bar": "missed, with an error in a change of 0.63 eV, where 0.5 was allowed and predicting no change gives 1.03", "least_change_taken_as_resolved": "0.65 eV"}}, "failed": {"barrier for electrons": "an error in a change of 1.63 eV, against a bar of 0.50 and 1.60 for predicting no change"}}, "known_limit": "Against 12 measured cases on GaN and SiC, ten of this method's conduction edges were within about 0.8 eV, as often high as low. MgO's was about 3 eV too low, and that of an oxide of Al and Ti 1.5 eV too high. So a change in the barrier for electrons between insulators was no better than predicting none.", "caveats": ["By our own rule, a cell is partly crystallised if its cations' strongest Bragg peak is over half a perfect crystal's. Glassy ones have 0.15 to 0.4 of it, and some lie between.", "The hybrid's gaps of these glasses can miss those of real films by about 2 eV either way. Silica's is 9.9 eV against a measured 8.9 (Afanas'ev and Stesmans, 2000), and MgO's barriers on GaN are 2.3 eV for holes and 0.1 for electrons, against a measured 1.2 and 2.8 (Supardan and colleagues, 2019)."], "quench_ps": 13.8, "partly_crystallised": false, "strongest_bragg_peak_of_the_cations": 0.339, "barriers_ev": {"electrons": -0.075, "holes": 2.02}, "r2scan_gap_at_one_k_point_ev": 2.192, "largest_force_left_ev_angstrom": 0.157, "structure_from_learned_potential": {"lattice_angstrom": [[9.228, 5.328, 0.0], [-9.228, 5.328, 0.0], [0.0, 0.0, 45.235]], "sites_fractional": [["Si", 0.0033, 0.5074, 0.6039], ["Si", 0.1694, 0.8333, 0.6063], ["Si", 0.0033, 0.0069, 0.6069], ["Si", 0.1685, 0.3341, 0.6058], ["Si", 0.3317, 0.6695, 0.6028], ["Si", 0.3333, 0.1706, 0.6062], ["Si", 0.496, 0.5035, 0.6037], ["Si", 0.6703, 0.8398, 0.6066], ["Si", 0.5015, 0.0041, 0.6059], ["Si", 0.668, 0.3444, 0.6088], ["Si", 0.8329, 0.6729, 0.6075], ["Si", 0.8351, 0.1771, 0.6061], ["C", 0.1685, 0.6718, 0.59], ["C", 0.3339, 0.0027, 0.5926], ["C", 0.1672, 0.1689, 0.5919], ["C", 0.3301, 0.5018, 0.5904], ["C", 0.5025, 0.8371, 0.5921], ["C", 0.5001, 0.3372, 0.5922], ["C", 0.667, 0.6715, 0.5923], ["C", 0.8358, 0.0067, 0.593], ["C", 0.6669, 0.1739, 0.5931], ["C", 0.8339, 0.5064, 0.5925], ["C", 0.0022, 0.838, 0.5935], ["C", 0.003, 0.338, 0.5919], ["Si", 0.1667, 0.6677, 0.5492], ["Si", 0.3333, 0.0004, 0.5505], ["Si", 0.1665, 0.1668, 0.5502], ["Si", 0.3322, 0.4997, 0.5493], ["Si", 0.501, 0.8343, 0.5501], ["Si", 0.5003, 0.3336, 0.5504], ["Si", 0.6671, 0.6677, 0.5503], ["Si", 0.8338, 0.0012, 0.5507], ["Si", 0.6666, 0.1684, 0.5508], ["Si", 0.8326, 0.501, 0.5506], ["Si", 0.0004, 0.834, 0.5509], ["Si", 0.0005, 0.3337, 0.5501], ["C", 0.1667, 0.5, 0.5364], ["C", 0.3333, 0.8333, 0.5364], ["C", 0.1667, 1.0, 0.5364], ["C", 0.3333, 0.3333, 0.5364], ["C", 0.5, 0.6667, 0.5364], ["C", 0.5, 0.1667, 0.5364], ["C", 0.6667, 0.5, 0.5364], ["C", 0.8333, 0.8333, 0.5364], ["C", 0.6667, 1.0, 0.5364], ["C", 0.8333, 0.3333, 0.5364], ["C", 0.0, 0.6667, 0.5364], ["C", 0.0, 0.1667, 0.5364], ["Si", 0.1667, 0.5, 0.4945], ["Si", 0.3333, 0.8333, 0.4945], ["Si", 0.1667, 1.0, 0.4945], ["Si", 0.3333, 0.3333, 0.4945], ["Si", 0.5, 0.6667, 0.4945], ["Si", 0.5, 0.1667, 0.4945], ["Si", 0.6667, 0.5, 0.4945], ["Si", 0.8333, 0.8333, 0.4945], ["Si", 0.6667, 1.0, 0.4945], ["Si", 0.8333, 0.3333, 0.4945], ["Si", 0.0, 0.6667, 0.4945], ["Si", 0.0, 0.1667, 0.4945], ["C", 0.1667, 0.6667, 0.4806], ["C", 0.3333, 0.0, 0.4806], ["C", 0.1667, 0.1667, 0.4806], ["C", 0.3333, 0.5, 0.4806], ["C", 0.5, 0.8333, 0.4806], ["C", 0.5, 0.3333, 0.4806], ["C", 0.6667, 0.6667, 0.4806], ["C", 0.8333, 0.0, 0.4806], ["C", 0.6667, 0.1667, 0.4806], ["C", 0.8333, 0.5, 0.4806], ["C", 0.0, 0.8333, 0.4806], ["C", 0.0, 0.3333, 0.4806], ["Si", 0.1667, 0.6667, 0.4388], ["Si", 0.3333, 0.0, 0.4388], ["Si", 0.1667, 0.1667, 0.4388], ["Si", 0.3333, 0.5, 0.4388], ["Si", 0.5, 0.8333, 0.4388], ["Si", 0.5, 0.3333, 0.4388], ["Si", 0.6667, 0.6667, 0.4388], ["Si", 0.8333, 0.0, 0.4388], ["Si", 0.6667, 0.1667, 0.4388], ["Si", 0.8333, 0.5, 0.4388], ["Si", 0.0, 0.8333, 0.4388], ["Si", 0.0, 0.3333, 0.4388], ["C", 1.0, 0.5, 0.425], ["C", 0.1667, 0.8333, 0.425], ["C", 0.0, 0.0, 0.425], ["C", 0.1667, 0.3333, 0.425], ["C", 0.3333, 0.6667, 0.425], ["C", 0.3333, 0.1667, 0.425], ["C", 0.5, 0.5, 0.425], ["C", 0.6667, 0.8333, 0.425], ["C", 0.5, 1.0, 0.425], ["C", 0.6667, 0.3333, 0.425], ["C", 0.8333, 0.6667, 0.425], ["C", 0.8333, 0.1667, 0.425], ["Si", 1.0, 0.5, 0.3832], ["Si", 0.1667, 0.8333, 0.3832], ["Si", 0.0, 0.0, 0.3832], ["Si", 0.1667, 0.3333, 0.3832], ["Si", 0.3333, 0.6667, 0.3832], ["Si", 0.3333, 0.1667, 0.3832], ["Si", 0.5, 0.5, 0.3832], ["Si", 0.6667, 0.8333, 0.3832], ["Si", 0.5, 1.0, 0.3832], ["Si", 0.6667, 0.3333, 0.3832], ["Si", 0.8333, 0.6667, 0.3832], ["Si", 0.8333, 0.1667, 0.3832], ["C", 0.1667, 0.6667, 0.3692], ["C", 0.3333, 0.0, 0.3692], ["C", 0.1667, 0.1667, 0.3692], ["C", 0.3333, 0.5, 0.3692], ["C", 0.5, 0.8333, 0.3692], ["C", 0.5, 0.3333, 0.3692], ["C", 0.6667, 0.6667, 0.3692], ["C", 0.8333, 0.0, 0.3692], ["C", 0.6667, 0.1667, 0.3692], ["C", 0.8333, 0.5, 0.3692], ["C", 0.0, 0.8333, 0.3692], ["C", 0.0, 0.3333, 0.3692], ["H", 0.1667, 0.6667, 0.3456], ["H", 0.3333, 0.0, 0.3456], ["H", 0.1667, 0.1667, 0.3456], ["H", 0.3333, 0.5, 0.3456], ["H", 0.5, 0.8333, 0.3456], ["H", 0.5, 0.3333, 0.3456], ["H", 0.6667, 0.6667, 0.3456], ["H", 0.8333, 0.0, 0.3456], ["H", 0.6667, 0.1667, 0.3456], ["H", 0.8333, 0.5, 0.3456], ["H", 0.0, 0.8333, 0.3456], ["H", 0.0, 0.3333, 0.3456], ["Si", 0.0036, 0.5031, 0.9992], ["Si", 0.1612, 0.8302, 0.001], ["Si", 0.9989, 0.0003, 0.9984], ["Si", 0.1712, 0.3336, 0.9966], ["Si", 0.3317, 0.6687, 0.0004], ["Si", 0.3354, 0.1633, 0.9996], ["Si", 0.4949, 0.499, 0.0027], ["Si", 0.6611, 0.8287, 0.9995], ["Si", 0.505, 0.0024, 0.9994], ["Si", 0.6665, 0.3383, 0.9992], ["Si", 0.8295, 0.6663, 0.0006], ["Si", 0.8354, 0.1713, 0.9983], ["C", 0.1657, 0.6671, 0.0146], ["C", 0.3335, 0.9971, 0.0136], ["C", 0.1671, 0.166, 0.0123], ["C", 0.3293, 0.4998, 0.0139], ["C", 0.4996, 0.834, 0.0142], ["C", 0.4993, 0.3324, 0.0141], ["C", 0.6645, 0.6657, 0.0148], ["C", 0.8315, 0.0006, 0.0121], ["C", 0.6694, 0.1723, 0.0127], ["C", 0.8342, 0.5014, 0.0135], ["C", 0.9958, 0.8338, 0.0136], ["C", 0.0039, 0.3344, 0.0121], ["Si", 0.1665, 0.6666, 0.0559], ["Si", 0.3335, 0.9993, 0.0554], ["Si", 0.1664, 0.1667, 0.0548], ["Si", 0.3317, 0.4995, 0.0557], ["Si", 0.4999, 0.8335, 0.0556], ["Si", 0.5001, 0.3327, 0.0558], ["Si", 0.6665, 0.6669, 0.0561], ["Si", 0.8332, 0.0004, 0.0548], ["Si", 0.6674, 0.168, 0.0551], ["Si", 0.8335, 0.5, 0.0555], ["Si", 0.9991, 0.8337, 0.0556], ["Si", 0.0011, 0.3334, 0.0547], ["C", 0.1667, 0.5, 0.0695], ["C", 0.3333, 0.8333, 0.0695], ["C", 0.1667, 1.0, 0.0695], ["C", 0.3333, 0.3333, 0.0695], ["C", 0.5, 0.6667, 0.0695], ["C", 0.5, 0.1667, 0.0695], ["C", 0.6667, 0.5, 0.0695], ["C", 0.8333, 0.8333, 0.0695], ["C", 0.6667, 1.0, 0.0695], ["C", 0.8333, 0.3333, 0.0695], ["C", 0.0, 0.6667, 0.0695], ["C", 0.0, 0.1667, 0.0695], ["Si", 0.1667, 0.5, 0.1113], ["Si", 0.3333, 0.8333, 0.1113], ["Si", 0.1667, 1.0, 0.1113], ["Si", 0.3333, 0.3333, 0.1113], ["Si", 0.5, 0.6667, 0.1113], ["Si", 0.5, 0.1667, 0.1113], ["Si", 0.6667, 0.5, 0.1113], ["Si", 0.8333, 0.8333, 0.1113], ["Si", 0.6667, 1.0, 0.1113], ["Si", 0.8333, 0.3333, 0.1113], ["Si", 0.0, 0.6667, 0.1113], ["Si", 0.0, 0.1667, 0.1113], ["C", 0.1667, 0.6667, 0.1253], ["C", 0.3333, 0.0, 0.1253], ["C", 0.1667, 0.1667, 0.1253], ["C", 0.3333, 0.5, 0.1253], ["C", 0.5, 0.8333, 0.1253], ["C", 0.5, 0.3333, 0.1253], ["C", 0.6667, 0.6667, 0.1253], ["C", 0.8333, 0.0, 0.1253], ["C", 0.6667, 0.1667, 0.1253], ["C", 0.8333, 0.5, 0.1253], ["C", 0.0, 0.8333, 0.1253], ["C", 0.0, 0.3333, 0.1253], ["Si", 0.1667, 0.6667, 0.167], ["Si", 0.3333, 0.0, 0.167], ["Si", 0.1667, 0.1667, 0.167], ["Si", 0.3333, 0.5, 0.167], ["Si", 0.5, 0.8333, 0.167], ["Si", 0.5, 0.3333, 0.167], ["Si", 0.6667, 0.6667, 0.167], ["Si", 0.8333, 0.0, 0.167], ["Si", 0.6667, 0.1667, 0.167], ["Si", 0.8333, 0.5, 0.167], ["Si", 0.0, 0.8333, 0.167], ["Si", 0.0, 0.3333, 0.167], ["C", 1.0, 0.5, 0.1808], ["C", 0.1667, 0.8333, 0.1808], ["C", 0.0, 0.0, 0.1808], ["C", 0.1667, 0.3333, 0.1808], ["C", 0.3333, 0.6667, 0.1808], ["C", 0.3333, 0.1667, 0.1808], ["C", 0.5, 0.5, 0.1808], ["C", 0.6667, 0.8333, 0.1808], ["C", 0.5, 1.0, 0.1808], ["C", 0.6667, 0.3333, 0.1808], ["C", 0.8333, 0.6667, 0.1808], ["C", 0.8333, 0.1667, 0.1808], ["Si", 1.0, 0.5, 0.2226], ["Si", 0.1667, 0.8333, 0.2226], ["Si", 0.0, 0.0, 0.2226], ["Si", 0.1667, 0.3333, 0.2226], ["Si", 0.3333, 0.6667, 0.2226], ["Si", 0.3333, 0.1667, 0.2226], ["Si", 0.5, 0.5, 0.2226], ["Si", 0.6667, 0.8333, 0.2226], ["Si", 0.5, 1.0, 0.2226], ["Si", 0.6667, 0.3333, 0.2226], ["Si", 0.8333, 0.6667, 0.2226], ["Si", 0.8333, 0.1667, 0.2226], ["C", 0.1667, 0.6667, 0.2366], ["C", 0.3333, 0.0, 0.2366], ["C", 0.1667, 0.1667, 0.2366], ["C", 0.3333, 0.5, 0.2366], ["C", 0.5, 0.8333, 0.2366], ["C", 0.5, 0.3333, 0.2366], ["C", 0.6667, 0.6667, 0.2366], ["C", 0.8333, 0.0, 0.2366], ["C", 0.6667, 0.1667, 0.2366], ["C", 0.8333, 0.5, 0.2366], ["C", 0.0, 0.8333, 0.2366], ["C", 0.0, 0.3333, 0.2366], ["H", 0.1667, 0.6667, 0.2602], ["H", 0.3333, 0.0, 0.2602], ["H", 0.1667, 0.1667, 0.2602], ["H", 0.3333, 0.5, 0.2602], ["H", 0.5, 0.8333, 0.2602], ["H", 0.5, 0.3333, 0.2602], ["H", 0.6667, 0.6667, 0.2602], ["H", 0.8333, 0.0, 0.2602], ["H", 0.6667, 0.1667, 0.2602], ["H", 0.8333, 0.5, 0.2602], ["H", 0.0, 0.8333, 0.2602], ["H", 0.0, 0.3333, 0.2602], ["O", 0.3441, 0.1563, 0.9638], ["O", 0.3199, 0.2132, 0.891], ["O", 0.2204, 0.4168, 0.8918], ["Al", 0.2609, 0.2998, 0.7571], ["Y", 0.2165, 0.1918, 0.6845], ["Y", 0.6267, 0.5335, 0.6725], ["O", 0.6428, 0.17, 0.812], ["O", 0.7847, 0.0366, 0.8303], ["Al", 0.4287, 0.6122, 0.8387], ["Al", 0.5411, 0.2588, 0.8205], ["Y", 0.8726, 0.3865, 0.6746], ["O", 0.1081, 0.1749, 0.779], ["O", 0.517, 0.0056, 0.9637], ["O", 0.799, 0.6992, 0.8399], ["O", 0.4731, 0.5093, 0.6396], ["O", 0.5873, 0.5362, 0.914], ["O", 0.1204, 0.162, 0.8491], ["O", 0.3207, 0.6607, 0.6397], ["O", 0.3594, 0.7411, 0.7632], ["Y", 0.2657, 0.5597, 0.7243], ["Y", 0.5472, 0.3367, 0.7403], ["O", 0.4637, 0.9791, 0.8667], ["N", 0.6684, 0.3616, 0.6467], ["Al", 0.9524, 0.7563, 0.8175], ["Al", 0.27, 0.3137, 0.8679], ["Al", 0.9872, 0.2957, 0.739], ["O", 0.8877, 0.2274, 0.7052], ["O", 0.4938, 0.4986, 0.9666], ["O", 0.5435, 0.0682, 0.7508], ["O", 0.8372, 0.1785, 0.9616], ["N", 0.9022, 0.5617, 0.9], ["Y", 0.7021, 0.5238, 0.8758], ["Y", 0.0038, 0.2067, 0.8177], ["Y", 0.7953, 0.9828, 0.9362], ["Al", 0.1454, 0.6524, 0.668], ["O", 0.1892, 0.335, 0.6423], ["N", 0.9872, 0.4057, 0.8256], ["O", 0.7323, 0.5645, 0.7413], ["Y", 0.6256, 0.9857, 0.7889], ["Y", 0.7065, 0.1616, 0.8616], ["Al", 0.4991, 0.8479, 0.8821], ["O", 0.328, 0.672, 0.9643], ["O", 0.5324, 0.6949, 0.8063], ["O", 0.1683, 0.8102, 0.6426], ["O", 0.6132, 0.3843, 0.791], ["O", 0.3689, 0.7337, 0.907], ["N", 0.9845, 0.632, 0.6916], ["Y", 0.0227, 0.8415, 0.673], ["Y", 0.3326, 0.8644, 0.9394], ["O", 0.9623, 0.9757, 0.7048], ["O", 0.8976, 0.8963, 0.9042], ["Y", 0.1907, 0.0228, 0.7909], ["O", 0.2949, 0.7654, 0.6973], ["O", 0.2739, 0.6322, 0.8378], ["O", 0.1977, 0.9299, 0.9104], ["O", 0.8103, 0.6562, 0.9636], ["Y", 0.8431, 0.0408, 0.6729], ["Y", 0.6886, 0.6174, 0.7868], ["O", 0.0065, 0.5088, 0.9634], ["Y", 0.8528, 0.3687, 0.9332], ["O", 0.1526, 0.2987, 0.7262], ["O", 0.2576, 0.018, 0.6943], ["N", 0.8297, 0.1483, 0.7611], ["Y", 0.2788, 0.016, 0.8657], ["Y", 0.3651, 0.5418, 0.9308], ["Al", 0.6445, 0.512, 0.9484], ["O", 0.4423, 0.6013, 0.6882], ["O", 0.4509, 0.3322, 0.695], ["O", 0.3237, 0.1717, 0.7528], ["Y", 0.4973, 0.1668, 0.6705], ["Y", 0.9643, 0.6343, 0.7399], ["O", 0.3605, 0.1332, 0.8219], ["O", 0.9968, 0.998, 0.9613], ["O", 0.1568, 0.4933, 0.6817], ["O", 0.8885, 0.2856, 0.8912], ["Y", 0.8896, 0.9701, 0.7513], ["O", 0.1928, 0.3348, 0.9599], ["O", 0.8253, 0.6873, 0.6437], ["O", 0.681, 0.9761, 0.8939], ["O", 0.3291, 0.1698, 0.6422], ["O", 0.4071, 0.441, 0.8444], ["O", 0.5561, 0.7393, 0.8636], ["O", 0.6776, 0.8538, 0.6434], ["O", 0.4981, 0.9962, 0.6423], ["Y", 0.1599, 0.6409, 0.7995], ["O", 0.6447, 0.9845, 0.7011], ["O", 0.1435, 0.818, 0.9651], ["O", 0.0086, 0.0163, 0.6439], ["O", 0.9123, 0.6078, 0.7941], ["Al", 0.7023, 0.1331, 0.7264], ["O", 0.9312, 0.8713, 0.7912], ["Y", 0.8316, 0.367, 0.7908], ["Y", 0.9799, 0.7663, 0.9273], ["Al", 0.3088, 0.5062, 0.6592], ["O", 0.6675, 0.2677, 0.7087], ["O", 0.1508, 0.8338, 0.7613], ["Y", 0.4928, 0.822, 0.672], ["Y", 0.3283, 0.9286, 0.7315], ["O", 0.0189, 0.5225, 0.6393], ["O", 0.1319, 0.8399, 0.8281], ["O", 0.6628, 0.8102, 0.7593], ["O", 0.6695, 0.3641, 0.9617], ["O", 0.6242, 0.318, 0.8554], ["O", 0.6528, 0.8156, 0.9636], ["Al", 0.4781, 0.6744, 0.7693], ["Y", 0.1984, 0.1426, 0.9327], ["N", 0.0381, 0.4757, 0.7541], ["Y", 0.7926, 0.8873, 0.863], ["Y", 0.0683, 0.4892, 0.8724], ["N", 0.41, 0.4887, 0.7571], ["O", 0.8439, 0.1968, 0.6424]]}, "structure_after_r2scan": {"lattice_angstrom": [[9.228, 5.328, 0.0], [-9.228, 5.328, 0.0], [0.0, 0.0, 45.235]], "sites_fractional": [["Si", 0.0028, 0.503, 0.6043], ["Si", 0.1679, 0.8288, 0.6068], ["Si", 0.0038, 0.0038, 0.6073], ["Si", 0.1681, 0.3314, 0.605], ["Si", 0.3299, 0.6656, 0.6028], ["Si", 0.334, 0.1677, 0.6052], ["Si", 0.4952, 0.5003, 0.6033], ["Si", 0.669, 0.8354, 0.6066], ["Si", 0.5003, 0.0003, 0.6061], ["Si", 0.668, 0.3405, 0.6088], ["Si", 0.8319, 0.6688, 0.6072], ["Si", 0.8343, 0.1724, 0.6064], ["C", 0.167, 0.668, 0.5902], ["C", 0.3328, 0.9986, 0.5926], ["C", 0.1668, 0.1659, 0.5917], ["C", 0.3299, 0.4996, 0.5902], ["C", 0.5011, 0.8336, 0.5923], ["C", 0.5007, 0.3352, 0.5919], ["C", 0.6663, 0.6681, 0.5922], ["C", 0.8356, 0.0032, 0.5934], ["C", 0.6663, 0.1701, 0.5932], ["C", 0.8342, 0.5032, 0.5927], ["C", 0.0016, 0.8351, 0.5939], ["C", 0.0018, 0.3343, 0.5919], ["Si", 0.1665, 0.6671, 0.5493], ["Si", 0.3329, 0.9994, 0.5505], ["Si", 0.1662, 0.1661, 0.5501], ["Si", 0.3322, 0.4994, 0.5492], ["Si", 0.5006, 0.8336, 0.5502], ["Si", 0.5007, 0.3334, 0.5503], ["Si", 0.667, 0.6671, 0.5503], ["Si", 0.8339, 0.0006, 0.5508], ["Si", 0.6665, 0.1678, 0.5509], ["Si", 0.8328, 0.5003, 0.5507], ["Si", 0.0004, 0.8336, 0.551], ["Si", 0.0002, 0.3331, 0.5502], ["C", 0.1667, 0.5, 0.5364], ["C", 0.3333, 0.8333, 0.5364], ["C", 0.1667, 1.0, 0.5364], ["C", 0.3333, 0.3333, 0.5364], ["C", 0.5, 0.6667, 0.5364], ["C", 0.5, 0.1667, 0.5364], ["C", 0.6667, 0.5, 0.5364], ["C", 0.8333, 0.8333, 0.5364], ["C", 0.6667, 1.0, 0.5364], ["C", 0.8333, 0.3333, 0.5364], ["C", 0.0, 0.6667, 0.5364], ["C", 0.0, 0.1667, 0.5364], ["Si", 0.1667, 0.5, 0.4945], ["Si", 0.3333, 0.8333, 0.4945], ["Si", 0.1667, 1.0, 0.4945], ["Si", 0.3333, 0.3333, 0.4945], ["Si", 0.5, 0.6667, 0.4945], ["Si", 0.5, 0.1667, 0.4945], ["Si", 0.6667, 0.5, 0.4945], ["Si", 0.8333, 0.8333, 0.4945], ["Si", 0.6667, 1.0, 0.4945], ["Si", 0.8333, 0.3333, 0.4945], ["Si", 0.0, 0.6667, 0.4945], ["Si", 0.0, 0.1667, 0.4945], ["C", 0.1667, 0.6667, 0.4806], ["C", 0.3333, 0.0, 0.4806], ["C", 0.1667, 0.1667, 0.4806], ["C", 0.3333, 0.5, 0.4806], ["C", 0.5, 0.8333, 0.4806], ["C", 0.5, 0.3333, 0.4806], ["C", 0.6667, 0.6667, 0.4806], ["C", 0.8333, 0.0, 0.4806], ["C", 0.6667, 0.1667, 0.4806], ["C", 0.8333, 0.5, 0.4806], ["C", 0.0, 0.8333, 0.4806], ["C", 0.0, 0.3333, 0.4806], ["Si", 0.1667, 0.6667, 0.4388], ["Si", 0.3333, 0.0, 0.4388], ["Si", 0.1667, 0.1667, 0.4388], ["Si", 0.3333, 0.5, 0.4388], ["Si", 0.5, 0.8333, 0.4388], ["Si", 0.5, 0.3333, 0.4388], ["Si", 0.6667, 0.6667, 0.4388], ["Si", 0.8333, 0.0, 0.4388], ["Si", 0.6667, 0.1667, 0.4388], ["Si", 0.8333, 0.5, 0.4388], ["Si", 0.0, 0.8333, 0.4388], ["Si", 0.0, 0.3333, 0.4388], ["C", 1.0, 0.5, 0.425], ["C", 0.1667, 0.8333, 0.425], ["C", 0.0, 0.0, 0.425], ["C", 0.1667, 0.3333, 0.425], ["C", 0.3333, 0.6667, 0.425], ["C", 0.3333, 0.1667, 0.425], ["C", 0.5, 0.5, 0.425], ["C", 0.6667, 0.8333, 0.425], ["C", 0.5, 1.0, 0.425], ["C", 0.6667, 0.3333, 0.425], ["C", 0.8333, 0.6667, 0.425], ["C", 0.8333, 0.1667, 0.425], ["Si", 1.0, 0.5, 0.3832], ["Si", 0.1667, 0.8333, 0.3832], ["Si", 0.0, 0.0, 0.3832], ["Si", 0.1667, 0.3333, 0.3832], ["Si", 0.3333, 0.6667, 0.3832], ["Si", 0.3333, 0.1667, 0.3832], ["Si", 0.5, 0.5, 0.3832], ["Si", 0.6667, 0.8333, 0.3832], ["Si", 0.5, 1.0, 0.3832], ["Si", 0.6667, 0.3333, 0.3832], ["Si", 0.8333, 0.6667, 0.3832], ["Si", 0.8333, 0.1667, 0.3832], ["C", 0.1667, 0.6667, 0.3692], ["C", 0.3333, 0.0, 0.3692], ["C", 0.1667, 0.1667, 0.3692], ["C", 0.3333, 0.5, 0.3692], ["C", 0.5, 0.8333, 0.3692], ["C", 0.5, 0.3333, 0.3692], ["C", 0.6667, 0.6667, 0.3692], ["C", 0.8333, 0.0, 0.3692], ["C", 0.6667, 0.1667, 0.3692], ["C", 0.8333, 0.5, 0.3692], ["C", 0.0, 0.8333, 0.3692], ["C", 0.0, 0.3333, 0.3692], ["H", 0.1667, 0.6667, 0.3456], ["H", 0.3333, 0.0, 0.3456], ["H", 0.1667, 0.1667, 0.3456], ["H", 0.3333, 0.5, 0.3456], ["H", 0.5, 0.8333, 0.3456], ["H", 0.5, 0.3333, 0.3456], ["H", 0.6667, 0.6667, 0.3456], ["H", 0.8333, 0.0, 0.3456], ["H", 0.6667, 0.1667, 0.3456], ["H", 0.8333, 0.5, 0.3456], ["H", 0.0, 0.8333, 0.3456], ["H", 0.0, 0.3333, 0.3456], ["Si", 0.001, 0.5008, 0.9989], ["Si", 0.1645, 0.8312, 0.9998], ["Si", 0.9992, 0.9995, 0.9996], ["Si", 0.17, 0.3322, 0.9983], ["Si", 0.3317, 0.6638, 0.0008], ["Si", 0.3342, 0.1642, 0.9997], ["Si", 0.4976, 0.4982, 0.0036], ["Si", 0.662, 0.8283, 0.9999], ["Si", 0.5016, 0.0002, 0.9989], ["Si", 0.6657, 0.3344, 0.0003], ["Si", 0.8304, 0.6645, 0.0004], ["Si", 0.8339, 0.165, 0.9992], ["C", 0.1656, 0.6656, 0.0139], ["C", 0.3331, 0.9976, 0.0135], ["C", 0.1665, 0.1652, 0.0133], ["C", 0.331, 0.4979, 0.0147], ["C", 0.4987, 0.8323, 0.0139], ["C", 0.4993, 0.3309, 0.0147], ["C", 0.6662, 0.6656, 0.0149], ["C", 0.8315, 0.9978, 0.0132], ["C", 0.668, 0.168, 0.0128], ["C", 0.8336, 0.4996, 0.0138], ["C", 0.9978, 0.8321, 0.0131], ["C", 0.0019, 0.3328, 0.0122], ["Si", 0.1664, 0.6665, 0.0555], ["Si", 0.3332, 0.9992, 0.0552], ["Si", 0.1664, 0.1665, 0.0552], ["Si", 0.3321, 0.4993, 0.056], ["Si", 0.4996, 0.8332, 0.0554], ["Si", 0.4999, 0.3322, 0.056], ["Si", 0.667, 0.667, 0.0561], ["Si", 0.833, 0.9997, 0.0552], ["Si", 0.6669, 0.167, 0.0552], ["Si", 0.8335, 0.4998, 0.0555], ["Si", 0.9995, 0.8331, 0.0553], ["Si", 0.0006, 0.3332, 0.0548], ["C", 0.1667, 0.5, 0.0695], ["C", 0.3333, 0.8333, 0.0695], ["C", 0.1667, 1.0, 0.0695], ["C", 0.3333, 0.3333, 0.0695], ["C", 0.5, 0.6667, 0.0695], ["C", 0.5, 0.1667, 0.0695], ["C", 0.6667, 0.5, 0.0695], ["C", 0.8333, 0.8333, 0.0695], ["C", 0.6667, 1.0, 0.0695], ["C", 0.8333, 0.3333, 0.0695], ["C", 0.0, 0.6667, 0.0695], ["C", 0.0, 0.1667, 0.0695], ["Si", 0.1667, 0.5, 0.1113], ["Si", 0.3333, 0.8333, 0.1113], ["Si", 0.1667, 1.0, 0.1113], ["Si", 0.3333, 0.3333, 0.1113], ["Si", 0.5, 0.6667, 0.1113], ["Si", 0.5, 0.1667, 0.1113], ["Si", 0.6667, 0.5, 0.1113], ["Si", 0.8333, 0.8333, 0.1113], ["Si", 0.6667, 1.0, 0.1113], ["Si", 0.8333, 0.3333, 0.1113], ["Si", 0.0, 0.6667, 0.1113], ["Si", 0.0, 0.1667, 0.1113], ["C", 0.1667, 0.6667, 0.1253], ["C", 0.3333, 0.0, 0.1253], ["C", 0.1667, 0.1667, 0.1253], ["C", 0.3333, 0.5, 0.1253], ["C", 0.5, 0.8333, 0.1253], ["C", 0.5, 0.3333, 0.1253], ["C", 0.6667, 0.6667, 0.1253], ["C", 0.8333, 0.0, 0.1253], ["C", 0.6667, 0.1667, 0.1253], ["C", 0.8333, 0.5, 0.1253], ["C", 0.0, 0.8333, 0.1253], ["C", 0.0, 0.3333, 0.1253], ["Si", 0.1667, 0.6667, 0.167], ["Si", 0.3333, 0.0, 0.167], ["Si", 0.1667, 0.1667, 0.167], ["Si", 0.3333, 0.5, 0.167], ["Si", 0.5, 0.8333, 0.167], ["Si", 0.5, 0.3333, 0.167], ["Si", 0.6667, 0.6667, 0.167], ["Si", 0.8333, 0.0, 0.167], ["Si", 0.6667, 0.1667, 0.167], ["Si", 0.8333, 0.5, 0.167], ["Si", 0.0, 0.8333, 0.167], ["Si", 0.0, 0.3333, 0.167], ["C", 1.0, 0.5, 0.1808], ["C", 0.1667, 0.8333, 0.1808], ["C", 0.0, 0.0, 0.1808], ["C", 0.1667, 0.3333, 0.1808], ["C", 0.3333, 0.6667, 0.1808], ["C", 0.3333, 0.1667, 0.1808], ["C", 0.5, 0.5, 0.1808], ["C", 0.6667, 0.8333, 0.1808], ["C", 0.5, 1.0, 0.1808], ["C", 0.6667, 0.3333, 0.1808], ["C", 0.8333, 0.6667, 0.1808], ["C", 0.8333, 0.1667, 0.1808], ["Si", 1.0, 0.5, 0.2226], ["Si", 0.1667, 0.8333, 0.2226], ["Si", 0.0, 0.0, 0.2226], ["Si", 0.1667, 0.3333, 0.2226], ["Si", 0.3333, 0.6667, 0.2226], ["Si", 0.3333, 0.1667, 0.2226], ["Si", 0.5, 0.5, 0.2226], ["Si", 0.6667, 0.8333, 0.2226], ["Si", 0.5, 1.0, 0.2226], ["Si", 0.6667, 0.3333, 0.2226], ["Si", 0.8333, 0.6667, 0.2226], ["Si", 0.8333, 0.1667, 0.2226], ["C", 0.1667, 0.6667, 0.2366], ["C", 0.3333, 0.0, 0.2366], ["C", 0.1667, 0.1667, 0.2366], ["C", 0.3333, 0.5, 0.2366], ["C", 0.5, 0.8333, 0.2366], ["C", 0.5, 0.3333, 0.2366], ["C", 0.6667, 0.6667, 0.2366], ["C", 0.8333, 0.0, 0.2366], ["C", 0.6667, 0.1667, 0.2366], ["C", 0.8333, 0.5, 0.2366], ["C", 0.0, 0.8333, 0.2366], ["C", 0.0, 0.3333, 0.2366], ["H", 0.1667, 0.6667, 0.2602], ["H", 0.3333, 0.0, 0.2602], ["H", 0.1667, 0.1667, 0.2602], ["H", 0.3333, 0.5, 0.2602], ["H", 0.5, 0.8333, 0.2602], ["H", 0.5, 0.3333, 0.2602], ["H", 0.6667, 0.6667, 0.2602], ["H", 0.8333, 0.0, 0.2602], ["H", 0.6667, 0.1667, 0.2602], ["H", 0.8333, 0.5, 0.2602], ["H", 0.0, 0.8333, 0.2602], ["H", 0.0, 0.3333, 0.2602], ["O", 0.3382, 0.1646, 0.9639], ["O", 0.2944, 0.1375, 0.8934], ["O", 0.2101, 0.346, 0.8984], ["Al", 0.2451, 0.2549, 0.7531], ["Y", 0.2164, 0.1901, 0.679], ["Y", 0.6244, 0.5294, 0.672], ["O", 0.6426, 0.1336, 0.8112], ["O", 0.7867, 0.9968, 0.83], ["Al", 0.43, 0.551, 0.8427], ["Al", 0.542, 0.2218, 0.8205], ["Y", 0.8691, 0.3753, 0.6743], ["O", 0.0999, 0.1303, 0.7764], ["O", 0.5061, 0.0005, 0.9631], ["O", 0.8137, 0.6645, 0.8417], ["O", 0.4719, 0.5047, 0.6392], ["O", 0.5854, 0.5095, 0.9146], ["O", 0.1182, 0.1297, 0.8483], ["O", 0.315, 0.6524, 0.6398], ["O", 0.3635, 0.6963, 0.7737], ["Y", 0.2669, 0.5412, 0.7252], ["Y", 0.5439, 0.3377, 0.7408], ["O", 0.477, 0.9365, 0.8636], ["N", 0.6682, 0.3549, 0.647], ["Al", 0.9683, 0.7207, 0.8197], ["Al", 0.2642, 0.2558, 0.8716], ["Al", 0.9799, 0.2634, 0.7375], ["O", 0.8759, 0.2123, 0.7046], ["O", 0.502, 0.498, 0.9675], ["O", 0.5305, 0.0166, 0.7507], ["O", 0.8341, 0.1614, 0.9626], ["N", 0.887, 0.5127, 0.8994], ["Y", 0.6847, 0.4791, 0.8757], ["Y", 0.9995, 0.1648, 0.8162], ["Y", 0.8055, 0.972, 0.9354], ["Al", 0.1448, 0.6417, 0.6686], ["O", 0.1897, 0.3321, 0.6416], ["N", 0.9716, 0.3529, 0.8285], ["O", 0.7431, 0.552, 0.7446], ["Y", 0.6059, 0.9437, 0.7874], ["Y", 0.7142, 0.1256, 0.8605], ["Al", 0.5114, 0.8081, 0.8806], ["O", 0.3274, 0.6547, 0.9646], ["O", 0.5142, 0.581, 0.8084], ["O", 0.1645, 0.8012, 0.643], ["O", 0.6187, 0.3554, 0.7919], ["O", 0.3868, 0.6998, 0.9067], ["N", 0.983, 0.6166, 0.6926], ["Y", 0.0135, 0.8252, 0.6738], ["Y", 0.339, 0.8332, 0.9381], ["O", 0.9191, 0.9217, 0.7056], ["O", 0.9169, 0.877, 0.9056], ["Y", 0.1926, 0.99, 0.7909], ["O", 0.2924, 0.756, 0.6982], ["O", 0.2691, 0.5604, 0.8411], ["O", 0.1928, 0.827, 0.9028], ["O", 0.8125, 0.6505, 0.9633], ["Y", 0.8372, 0.0258, 0.6732], ["Y", 0.7124, 0.5972, 0.7913], ["O", 0.9955, 0.5034, 0.9627], ["Y", 0.8394, 0.3399, 0.935], ["O", 0.1371, 0.2568, 0.723], ["O", 0.2395, 0.0096, 0.6919], ["N", 0.8228, 0.1142, 0.7598], ["Y", 0.2874, 0.9639, 0.8655], ["Y", 0.3685, 0.518, 0.9323], ["Al", 0.648, 0.502, 0.9493], ["O", 0.4432, 0.594, 0.6881], ["O", 0.4504, 0.3255, 0.6939], ["O", 0.3268, 0.1419, 0.7519], ["Y", 0.4976, 0.1632, 0.6702], ["Y", 0.9723, 0.6113, 0.7412], ["O", 0.3612, 0.096, 0.8218], ["O", 0.9984, 0.0022, 0.9628], ["O", 0.1596, 0.4829, 0.6825], ["O", 0.8828, 0.2364, 0.8954], ["Y", 0.8782, 0.9291, 0.7524], ["O", 0.19, 0.3344, 0.9618], ["O", 0.8217, 0.6785, 0.6436], ["O", 0.6896, 0.938, 0.8925], ["O", 0.3345, 0.1676, 0.641], ["O", 0.4222, 0.3932, 0.8551], ["O", 0.5687, 0.7019, 0.8615], ["O", 0.6735, 0.8441, 0.6433], ["O", 0.4966, 0.9917, 0.6425], ["Y", 0.1643, 0.5946, 0.8036], ["O", 0.6414, 0.9629, 0.7008], ["O", 0.1569, 0.823, 0.9635], ["O", 0.0126, 0.0134, 0.6447], ["O", 0.9273, 0.5739, 0.7959], ["Al", 0.6911, 0.1045, 0.7269], ["O", 0.9397, 0.8351, 0.794], ["Y", 0.8313, 0.3305, 0.7908], ["Y", 0.9869, 0.7272, 0.9258], ["Al", 0.3102, 0.5018, 0.6589], ["O", 0.6448, 0.2354, 0.7115], ["O", 0.1543, 0.8165, 0.7584], ["Y", 0.4873, 0.8135, 0.6713], ["Y", 0.3222, 0.9358, 0.7282], ["O", 0.018, 0.5125, 0.6399], ["O", 0.1498, 0.798, 0.8274], ["O", 0.6555, 0.7669, 0.7669], ["O", 0.6677, 0.3541, 0.9629], ["O", 0.6213, 0.273, 0.8558], ["O", 0.6571, 0.8184, 0.9639], ["Al", 0.4702, 0.6137, 0.7736], ["Y", 0.1849, 0.1489, 0.9346], ["N", 0.0408, 0.443, 0.7547], ["Y", 0.8097, 0.8581, 0.8638], ["Y", 0.0549, 0.4327, 0.8754], ["N", 0.391, 0.4447, 0.7531], ["O", 0.8415, 0.1872, 0.6427]]}, "definitions": "The barrier for holes is the channel's valence edge less the insulator's, and that for electrons is the insulator's conduction edge less the channel's. By our own rule, the glass's valence edge passes over one filled level for every 20 anions, which in oxides usually puts it 0.2 to 0.7 eV under the highest, and with nitrogen can put it further. Its conduction edge passes over up to as many empty levels that are spread over fewer than ten atoms.", "run_times": ["r²SCAN and HSE06 on the channel's crystal (8 atoms): 8 s on 16 vCPUs (Intel Xeon).", "melt, quench and vibrations of the glass with PET-MAD, 6 runs (107 atoms): 1,390 to 1,645 s each on 4 vCPUs (AMD EPYC).", "r²SCAN relaxation of the glass in the DFT code, 6 runs (107 atoms): 167 to 929 s each on 16 vCPUs (Intel Xeon).", "levels of the glass in the DFT code, once with HSE06 and twice with dielectric-dependent PBE0, 6 runs (107 atoms): 273 to 462 s each on 16 vCPUs (Intel Xeon).", "melt and quench of the insulator on the channel with PET-MAD, 10 runs (279 atoms): 945 to 4,989 s each on 16 vCPUs (AMD EPYC).", "r²SCAN relaxation of the stack in the DFT code, 10 runs (375 atoms): 290 to 683 s each on 16 vCPUs (Intel Xeon)."]}